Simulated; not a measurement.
{"formula": "AgAs3O8", "space_group": "C2/m", "property": "refractive index and optical absorption", "method": {"name": "r²SCAN by independent particles, moved to HSE06's gap, without excitons, local fields, phonons or spin–orbit coupling", "program": "dft", "known_error": "In our tests on 54 crystals with direct gaps over 1.2 eV, it missed the refractive index measured below the gap by 3% on average, while Abbe numbers were about a quarter too high, and absorption near the edge was often only half the measured."}, "notes": ["The onsets share the error of HSE06's gap. In our tests on 80 compounds of Cu or Ag, HSE06 missed the measured gap by 0.35 eV on average, and was usually too narrow.", "The remaining notes are on the crystal's structure and ground state.", "r²SCAN puts Cu's and Ag's filled d levels too high, so such a compound's gap is typically 0.8 to 1.5 eV too narrow, and can close."], "caution": "Some of these results are doubtful; see the notes after them.", "structure": {"cell": {"a": 7.931, "b": 5.252, "c": 7.601, "beta": 88.77}, "sites": [["Ag", "2a", 0, 0, 0], ["As", "2c", 0, 0, 0.5], ["As", "4i", 0.3499, 0, 0.7033], ["O", "4i", 0.2261, 0, 0.5208], ["O", "4i", 0.2708, 0, 0.9022], ["O", "8j", 0.0173, 0.2414, 0.3249]], "relaxed_in": "r²SCAN", "starting_structure": "a calculated one from the Open Quantum Materials Database"}, "values": {"refractive_index_at_long_wavelengths": 1.86, "electronic_permittivity": 3.48, "refractive_index_at_589_nm": 1.92, "refractive_index_at_589_nm_by_polarisation": {"along b": 1.86, "at 38° from a": 1.89, "at 40° from c": 2.02}, "birefringence_at_long_wavelengths": 0.122, "birefringence_at_589_nm": 0.161, "abbe_number": null, "onset_of_direct_absorption_at_1_per_μm_eV": 2.67, "onset_above_band_gap_eV": 0.35, "onset_of_direct_absorption_at_10_per_μm_eV": 5.19, "direct_absorption_at_589_nm_per_μm": 0, "efficiency_of_an_ideal_solar_cell_0.5_μm_thick_by_direct_absorption_percent": 9.4}, "ground_state": {"method": "r²SCAN", "program": "dft", "energy_above_hull_meV_per_atom": 39, "magnetic_order": "none"}, "notes_on_the_results": {"notes": ["Every transition is moved up by 1.23 eV, which makes the least direct gap 2.33 eV, as in HSE06. That is also its band gap, to within 0.02 eV.", "The transition across r²SCAN's least direct gap, at Γ, is forbidden or nearly so: its Kane energy 2|p|²/m is under 0.01 eV. The first transition at that point whose mean Kane energy is 1 eV or more lies 2.75 eV higher.", "Direct absorption that is under 1 per μm, but can still matter in a thick piece, begins at the least direct gap of 2.33 eV.", "Some polarisation reaches 1 per μm at 2.54 eV, and at 3.28 eV all of them do, a spread of 0.73 eV. The first polarisation lies along a and the last along b, 90° apart.", "Up to 9 eV, the mean ε₂, smoothed, has peaks of 0.89 at 3.9 eV, 1.7 at 6.5 eV and 2.3 at 8.0 eV.", "The mean index rises by 0.0703 from 656 to 486 nm, for an Abbe number of 13.1, which doesn't count, since the crystal absorbs at or near those wavelengths.", "Sunlight (AM1.5G) offers 8.8 mA/cm² above the band gap of 2.31 eV, of which a film 500 nm thick on a mirror, with no reflection at its front, absorbs 5.1. With only the radiative loss of a perfect absorber with that gap, a film's efficiency would be 9.4%. That is as uncertain as the absorption near the edge.", "The shift exceeds the gap that it corrects, so the strength of the absorption near the edge is uncertain.", "Spin–orbit coupling, which is left out, narrows the band gap by 0.05 eV, and may move the onsets by as much."]}, "run_times": {"this_property": ["HSE06 single point with band energies (12 atoms, 108 k-points, bands at 3 k-points): 30 s on 16 vCPUs (AMD EPYC).", "r²SCAN single point with independent-particle optics, 2 runs (12 atoms, 108 k-points): 15 s (1 k-point for the optics, 16 empty bands) and 3.1 min (36 empty bands) on 4 vCPUs (AMD EPYC).", "Together these used 21 vCPU-minutes."]}}